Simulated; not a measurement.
{"formula": "Si", "space_group": "Fd-3m", "property": "point defect", "of": {"defect": "interstitial As"}, "method": {"name": "r²SCAN supercell at one k-point, searched from several starting structures in PBEsol, corrected for its size, and set against HSE06's band edges, with the energies of the states that are stable or nearly so from a larger supercell of 128 atoms", "program": "VASP 6.6.1, with our DFT code for the band edges and the permittivity, and pydefect 0.10.1 for the correction", "known_error": "This sort of defect wasn't checked systematically, but donors' levels deeper than 0.1 eV were 0.4 eV from measured ones on average, and anion vacancies' 0.6 eV; formation energies were 0.5 eV off for Schottky and Frenkel pairs, nearly all in halides, and a like calculation of neutral oxygen vacancies was 0.8 eV off; those tests had no larger supercell."}, "notes": ["Each charge's spin was chosen at a k-point that splits degenerate levels, and in PBEsol unless another came close there, so a higher one may be the true one. Only its likeliest places were calculated, so a lower one may have been missed. Only the nearest neighbours are listed, so longer bonds may be left out."], "caution": "Some of these results are doubtful; see the notes after them.", "values": {"host_band_gap_eV": 1.15, "stable_charges": [1, 0, -1], "transition_levels": [{"charges": "+1/0", "above_valence_band_eV": 0.47, "below_conduction_band_eV": 0.67}, {"charges": "0/-1", "above_valence_band_eV": 0.89, "below_conduction_band_eV": 0.26}], "formation_energy_with_fermi_level_at_valence_band_top_eV": {"+1": 3.59, "0": 4.06, "-1": 4.95}, "formation_energy_with_fermi_level_in_mid_gap_eV": 4.06, "growth_for_these_energies": {"favours_the_defect": "most", "chemical_potentials_from_elements_at_0_K_eV": {"As": -0.25}, "in_equilibrium_with": ["solid SiAs (structure by analogy)"]}, "unpaired_electrons": {"+1": 0, "0": 1, "-1": 0}, "capture_of_a_carrier": {"charge_before": 1, "captures": "electron", "zero_phonon_line_eV": 0.67, "relaxation_energy_eV": 0.17, "mean_phonon_energy_meV": 29, "huang_rhys_factor": 5.8, "classical_barrier_to_nonradiative_capture_eV": 0.37, "emission_peak_if_radiative_eV": 0.5, "emission_width_at_300_K_eV": 0.23}}, "structure": {"origin_choice": 2, "cell": {"a": 5.444}, "sites": [["Si", "8a", 0.125, 0.125, 0.125]], "relaxed_in": "r²SCAN", "starting_structure": "a measured one from the Crystallography Open Database"}, "ground_state": {"method": "r²SCAN", "program": "our DFT code", "energy_above_hull_meV_per_atom": 0, "magnetic_order": "none"}, "notes_on_the_results": {"notes": ["Charges from +1 to −3 were calculated, in a supercell of 54 atoms whose images lie 11.5 Å apart. There, at one mean-value k-point, away from Γ, VASP relaxed 19 defect structures with PBEsol, and then, with r²SCAN, the best at each charge that the defect held. A relaxation stops, often at its first step in the second functional, once it is predicted to gain under 4 meV more in the first or 8 meV in the second, and that gain is counted. One that runs out of steps may have up to 50 meV left. The size correction (after Kumagai and Oba) uses a static permittivity of 11.7.", "Aligned by the mean electrostatic potential, HSE06's valence-band top lies 0.27 eV below r²SCAN's, and its conduction-band bottom 0.09 eV above r²SCAN's, whose gap is 0.79 eV with the supercell's settings. Unless it is said below, a deep level stays put while those edges move, so its depth changes by that edge's shift.", "With r²SCAN, VASP also relaxed the states that are stable or nearly so in a larger supercell, of 128 atoms whose images lie 15.4 Å apart, and corrected them likewise. That changed their energies by +0.12 eV at +1, +0.10 eV at 0 and −0.01 eV at −1. The results include those changes, while the structures, the relaxation that follows a capture and any other state's energy are the first cell's. Counting from the valence-band top, the first cell alone gave (+1/0) at 0.49 eV; (0/−1) at 1.00 eV. A still larger cell might move (0/−1) by up to as much again, either way.", "At a charge of −1, it has 4 Si at 2.22 to 2.63 Å, and one Si atom has moved 1.1 Å away from it. At a charge of 0, with one unpaired electron and 54% of the atoms' spin on one As and one Si, it has 5 Si at 2.28 to 2.72 Å, and one Si atom has moved 1.3 Å away from it. At a charge of +1, it has 5 Si at 2.34 to 2.83 Å, and one Si atom has moved 1.5 Å away from it.", "From its element at 0 K, whatever else that would form, it costs 0.25 eV less.", "At a charge of +1 the defect can capture an electron from the conduction-band bottom, which frees 0.67 eV. The atoms then move, by 2.6 amu^½ Å in mass-weighted distance, and give 0.17 eV to phonons, so the emission peaks at 0.50 eV. By the forces that set off that motion, the phonons' mean energy is 29 meV, and so the Huang–Rhys factor is 5.8. That makes the band 0.17 eV wide at half its height in the cold, and 0.23 eV at 300 K. The two states' parabolas cross 0.37 eV up, which is the classical barrier to capture without light. Any error in HSE06's gap passes into these energies. Stiff modes rule the phonons' mean energy, so the Huang–Rhys factor is a lower bound. In our tests in GaN, this method's emission peaks were 0.15 to 0.9 eV too low.", "With the Fermi level at the valence-band top, the formation energy is 8.01 eV at a charge of −2 and 10.07 eV at −3. By these runs those charges are never stable, and in a larger cell the defect may not keep them.", "The functionals r²SCAN, HSE06 and DD-RSH-CAM agree that this defect can turn positive (a donor level) or negative (an acceptor level), and that it is stable at a charge of +1, 0 and −1. A level counts here however deep it is, and needn't dope the crystal. Of the levels that can be compared, (+1/0) differs most: r²SCAN, HSE06 and DD-RSH-CAM put it 41%, 48% and 48% of the way up their gaps, and differ by 7% of the gap. These results aren't independent: each hybrid starts from r²SCAN's structures and spins and tries no other charge, and r²SCAN takes HSE06's band edges.", "Across a series of dopants between the atoms in this crystal, r²SCAN, HSE06 and DD-RSH-CAM mostly agree on the trend of the levels that all three give as values. Among 7 dopants, 17 pairs of those levels have the same charges and lie at least 5% of the gap apart in some functional, and all three put 15 of these pairs in the same order. That leaves out any level that one of them doesn't settle, on which they may agree less. On whether a dopant can turn positive, negative, both or neither anywhere in the gap, they agree for 14 of the 14 whose stable charges all three give.", "The remaining notes are on the crystal's structure and ground state.", "At its size, the gap in r²SCAN is typically 20 to 40% too narrow, by our tests, and can be under half the real one."]}, "run_times": {"this_property": ["Our DFT code, r²SCAN single point (2 atoms, 6×6×6 k-mesh): 5 s on 4 vCPUs (Intel Xeon).", "Our DFT code, HSE06 single point with band energies (2 atoms, 7×7×7 k-mesh, bands at 3 k-points): 4 s on 16 vCPUs (Intel Xeon).", "Our DFT code, r²SCAN single point with band energies (2 atoms, 432 k-points, bands at 4 k-points): 5 s on 4 vCPUs (Intel Xeon).", "Our DFT code, r²SCAN DFPT Γ-point phonons, permittivity and Born charges with their ground state (2 atoms, 7×7×7 k-mesh, 12×12×12 k-mesh for the density and further k-points of its own for the field's response): 14 s on 4 vCPUs (Intel Xeon).", "pydefect, finite-size charge corrections, 26 runs: 1 to 3 s each on 4 vCPUs (AMD EPYC), summing to 58 s.", "Its runs, timed or not, include those on the perfect crystal, and any on an element, but not those behind its hull of competing phases."]}}